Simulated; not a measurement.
{"formula": "Ba2AuSb2", "space_group": "C2/m", "property": "Bader charges", "method": {"name": "r²SCAN+rVV10, with Bader's analysis of the density", "program": "our DFT code", "known_error": "In our tests on over 100 crystals, our DFT code's and VASP's mean charges of an element differed by 0.01 e in the median, and by about 0.3 e at most, in perchlorates, where our DFT code's match a calculation with all the electrons."}, "notes": ["Sites are numbered by element in the order of the structure's list, and are given only where an element's atoms differ by 0.05 e or more.", "A Bader charge is not an oxidation state: in a salt it's usually smaller, and in an alloy it also counts how the atoms share the space.", "Our own script averages the atoms' charges, and gives any maximum of the density on a bond between two like atoms of a non-metal or metalloid to those atoms.", "Electrons between the atoms, as in an electride, count as an atom's unless the density has a maximum there.", "The values leave out spin–orbit coupling."], "structure": {"cell": {"a": 12.523, "b": 4.759, "c": 12.289, "beta": 111.08}, "sites": [["Ba", "4i", 0.0771, 0, 0.4012], ["Ba", "4i", 0.308, 0, 0.8537], ["Au", "4i", 0.4236, 0, 0.1838], ["Sb", "4i", 0.0544, 0, 0.9151], ["Sb", "4i", 0.3392, 0, 0.3603]], "relaxed_in": "r²SCAN+rVV10", "starting_structure": "a calculated one from the Alexandria database"}, "values": {"mean_charges_e": {"Ba": 1.3, "Au": -0.82, "Sb": -0.89}, "charges_of_unlike_sites_e": {"Sb1": -0.5, "Sb2": -1.28}, "mean_basin_volumes_Å3": {"Ba": 29.2, "Au": 30.8, "Sb": 40.9}}, "ground_state": {"method": "r²SCAN+rVV10", "program": "our DFT code", "energy_above_hull_meV_per_atom": 52, "magnetic_order": "none"}, "run_times": {"this_property": ["Our DFT code, r²SCAN+rVV10 single point with Bader charges (10 atoms, 288 k-points): 25 s on 16 vCPUs (AMD EPYC)."]}}